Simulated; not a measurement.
{"property": "formation energy and charge levels of a defect in a 2D semiconductor or insulator", "host": "monolayer WS₂ (2H) under 4% biaxial tension", "formula": "WS2", "defect": "an adatom of S", "symbol": "S_ad", "series": ["Adatoms on monolayer WS₂ under 4% biaxial tension, with what is put in changing", "S_ad in monolayer WS₂, with the biaxial strain changing"], "method": "Plane-wave PAW DFT in our DFT code, on a free-standing monolayer that repeats only in its plane, with no symmetry and no vibrations. r²SCAN+rVV10 made 81 rough relaxations in a cell of 48 sites at one k-point, from different sites, remade bonds, random moves and net spins, and from the lowest neutral shapes among 120 relaxations in the learned potential PET-MAD and in another. r²SCAN+rVV10 relaxed the lowest few at each charge in the main cell of 108 sites at Γ, and HSE06, which has no dispersion here, relaxed the lowest few of those, and each charge's shape at the next. r²SCAN+rVV10 also tried HSE06's lowest. rev-vdW-DF2 relaxed only r²SCAN+rVV10's lowest, or failing that HSE06's. Each of these three functionals has its own lattice, which is strained and held. Forces were brought under 0.025 eV/Å. The charges from −2 to +2 were tried. The screened hybrid is a single point on HSE06's structure. It is r²SCAN with a share of exact exchange that follows the sheet's calculated screening, from 6% at short range to 100% at long range. Spin–orbit coupling is only in the values that name it, which are single points with any moment along the normal. Each listed charge's lowest state in the main cell was tested by our DFT code's search for lower electronic states. A charged cell is corrected to a lone defect by our own form of the dielectric-slab correction (after Komsa and others, Phys. Rev. X 4, 031044), with r²SCAN+rVV10's static polarisabilities and the far atoms' potentials.", "lab_check_and_known_error": "This kind missed its lab check for levels, sites and ionisation energies, and passed it for the type of doping. The levels were measured by tunnelling in Mo and W dichalcogenides on substrates, while these sheets are free, and are themselves uncertain by 0.1 to 0.35 eV. With spin–orbit shifts added, HSE06's one-electron levels missed 21 measured depths by 0.30 eV on average (14% of the gap, against a mark of 10%), mostly by being shallower, and ordered 87% of clearly different pairs rightly. Its charge transition levels missed 12 by 0.29 eV (15%), the screened hybrid's by 0.27 (14%), and both ordered only 55% rightly. HSE06 had the measured type of doping in 24 of 26 cases, and the site, shape or spin in 10 of 14, some of them measured on thicker crystals, and two hosts' ionisation energies missed by 3% on average. Before doubtful measurements were set aside those were 25 of 29, 10 of 15 and, for three hosts, 6%. No formation energy was checked against a measurement. In r²SCAN+rVV10, and mostly in Mo and W dichalcogenides, a cell about twice as large moved formation energies and levels by 0.02 eV on average (under 1% of the mean energy or gap), though a shallow carrier's can move by 0.2. In that functional VASP repeated 49 formation energies to 0.02 eV on average (0.7% of their mean size), and 99 levels to under 0.01 eV (0.3% of the gap). In 59 cases from across this kind, a search with three times the starts found an HSE06 state that was over 0.1 eV lower (4% of a typical gap) at 10 of 195 charges, by up to 0.85 eV, though at none in a Mo or W dichalcogenide.", "definitions": "A defect counts as named while its guests stay near their sites and no other atom leaves its own by most of a bond. Other defects of the same atoms, such as swaps, weren't searched in full. Charge transition levels are thermodynamic, between the lowest shapes and spins found at each charge, and include the weakly screened energy of charging a sheet in vacuum. Of the band gaps, only the screened hybrid's and G₀W₀'s have that energy too, so a level just beyond another method's edge (a negative depth) can be inside a free sheet's gap. The screened hybrid's depths can be a few tenths of an eV too large, as its gap is mostly wider than G₀W₀'s and lacks spin–orbit coupling. A substrate or a dielectric would narrow the gap, and make donors and acceptors shallower. A carrier spreads over the cell if its mean weight on the outer half of the atoms is over 60% of that on all. A charge that is only such a carrier isn't counted, and a method that doesn't hold a charge has no value for its levels. A defect that is positive at mid-gap acts as a donor, and one that is negative as an acceptor, while a neutral one may still be a deep trap. There two charges are given where a level lies within 0.1 eV, and a neutral defect's spread carrier counts as given up. The screening length is 2π times the in-plane polarisability. One-electron levels are Kohn–Sham eigenvalues above that method's valence band, aligned by the far atoms with no charge correction. They're among the ten bands on either side of the last filled one, less those that spread over the cell. Without spin or spin–orbit coupling each holds two electrons. HSE06's solid reservoirs have r²SCAN+rVV10's cells, which are scaled to its own minimum unless they hold layers, chains or molecules. In a limit that is rich in one of the host's elements, the monolayer sets the other's, and no further compound is considered. A method in which the monolayer is unstable against its elements has no such limits. Heights count from the bent sheet, and nearest atoms are in Å from the defect's middle, with z along the normal. Moments are Hirshfeld's. A small v is a vacancy.", "notes": ["At the charge +2, r²SCAN+rVV10 didn't hold a further hole at the defect.", "At the charge +1, r²SCAN+rVV10 didn't hold a further hole at the defect.", "At the charge -1, r²SCAN+rVV10 didn't hold a further electron at the defect.", "At the charge -2, r²SCAN+rVV10 didn't hold a further electron at the defect."], "host_values": {"lattice_constants_Å": {"HSE06": [3.285], "r²SCAN+rVV10": [3.297], "rev-vdW-DF2": [3.3]}, "bonds_in_HSE06_Å": {"W–S": [2.43]}, "band_gap_eV": {"HSE06": 1.38, "screened hybrid": 1.91, "r²SCAN+rVV10": 1.02, "rev-vdW-DF2": 1.01, "r²SCAN+rVV10 with spin–orbit coupling": 0.99}, "valence_band_from_the_vacuum_eV": {"HSE06": -5.89, "screened hybrid": -6.17, "r²SCAN+rVV10": -5.69, "rev-vdW-DF2": -5.74, "r²SCAN+rVV10 with spin–orbit coupling": -5.67}, "static_screening_length_in_r²SCAN+rVV10_Å": 41.2, "formation_energy_eV_per_formula_unit": {"HSE06": -2.58, "r²SCAN+rVV10": -2.39, "rev-vdW-DF2": -2.34}}, "formation_energy_when_neutral_eV": {"from α-S": {"HSE06": 1.24, "r²SCAN+rVV10": 1.14, "rev-vdW-DF2": 1.13}, "W-rich": {"HSE06": 2.53, "r²SCAN+rVV10": 2.34, "rev-vdW-DF2": 2.3}, "S-rich": {"HSE06": 1.24, "r²SCAN+rVV10": 1.14, "rev-vdW-DF2": 1.13}}, "energy_released_as_the_free_neutral_atom_joins_the_sheet_eV": {"HSE06": 1.59, "r²SCAN+rVV10": 1.93, "rev-vdW-DF2": 2.02}, "charge_with_the_Fermi_level_at_mid_gap": {"HSE06": "0", "screened hybrid": "0", "r²SCAN+rVV10": "0", "rev-vdW-DF2": "0"}, "charges_stable_within_the_gap": {"HSE06": [0], "screened hybrid": [0]}, "charge_transition_levels": [], "agreement_of_the_methods": "HSE06, r²SCAN+rVV10 and rev-vdW-DF2 agree on the sign of the formation energy from the elements, and span 0.11 eV, or 9% of the largest. HSE06, screened hybrid, r²SCAN+rVV10 and rev-vdW-DF2 agree on its charge at mid-gap.", "states": [{"charge": 0, "method": "HSE06", "net_spin_μB": 0, "structure": "One S lies 1.88 Å beyond the sheet's outer plane of atoms, in line with a site of S along the normal, with 1 S at 1.93 Å.", "Bader_charges_e": ["S -0.17"], "one_electron_levels_in_the_gap_eV": {"HSE06": [], "r²SCAN+rVV10 with spin–orbit coupling": []}, "nearest_atoms": ["S 0.00 0.00 3.39", "S 0.00 0.00 1.46", "S 1.65 2.84 1.51", "S -1.65 2.84 1.51", "S 3.29 0.00 1.51", "S -3.29 0.00 1.51", "S -1.64 -2.85 1.51", "S 1.64 -2.85 1.51"]}], "lowest_neutral_shapes_of_the_search": [{"method": "r²SCAN+rVV10, roughly, in the small cell", "above_the_lowest_eV": 0.0, "net_spin_μB": 0, "structure": "One S lies 1.88 Å beyond the sheet's outer plane of atoms, in line with a site of S along the normal, with 1 S at 1.93 Å."}, {"method": "r²SCAN+rVV10, roughly, in the small cell", "above_the_lowest_eV": 1.25, "net_spin_μB": 0, "structure": "One S lies 0.88 Å beyond the sheet's outer plane of atoms, with 1 S at 1.99 Å and 1 W at 2.50 Å. Of the host's atoms, these have drawn apart: S–W from 2.44 to 3.41 Å."}], "run_times": ["r²SCAN+rVV10 single point in our DFT code (48 atoms): 14 s on 4 vCPUs (AMD EPYC).", "r²SCAN+rVV10 rough relaxations of the search, up to eight in turn, in our DFT code, 14 runs (49 atoms): 110 to 2,022 s each on 4 vCPUs (AMD EPYC, Intel Xeon).", "relaxations with a learned potential, and not DFT (49 atoms): 9 s on one shared H100.", "relaxations with the learned potential PET-MAD, and not DFT (49 atoms): 111 s on 16 vCPUs (AMD EPYC).", "r²SCAN+rVV10 single point in our DFT code, 3 runs (108 to 109 atoms): 31 to 95 s each on 16 vCPUs (AMD EPYC, Intel Xeon).", "r²SCAN+rVV10 relaxation in our DFT code, 13 runs (109 atoms): 37 to 759 s each on 16 vCPUs (AMD EPYC, Intel Xeon).", "HSE06 single point in our DFT code (108 atoms): 100 s on 16 vCPUs (AMD EPYC).", "HSE06 relaxation in our DFT code (109 atoms): 11 s on one H100.", "HSE06 search for a lower electronic state in our DFT code (109 atoms): 43 s on one H100.", "r²SCAN+rVV10 search for a lower electronic state in our DFT code (109 atoms): 287 s on 16 vCPUs (AMD EPYC).", "screened hybrid single point in our DFT code (108 atoms): 735 s on 16 vCPUs (AMD EPYC).", "screened hybrid single point with a search for a lower electronic state in our DFT code (109 atoms): 31 s on one H100.", "rev-vdW-DF2 single point in our DFT code (108 atoms): 43 s on 16 vCPUs (Intel Xeon).", "rev-vdW-DF2 relaxation with a search for a lower electronic state in our DFT code (109 atoms): 96 s on 16 vCPUs (Intel Xeon).", "r²SCAN+rVV10 spin–orbit single point in our DFT code (108 atoms): 14 s on one H100.", "r²SCAN+rVV10 spin–orbit single point with a search for a lower electronic state in our DFT code (109 atoms): 22 s on one H100."]}